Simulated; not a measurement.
{"formula": "WSb2O6", "space_group": "P-1", "property": "point defect", "of": {"defect": "interstitial H"}, "method": {"name": "HSE06 supercell at one k-point, with the atoms held where r²SCAN left them after a search in PBEsol, and corrected for its size", "program": "VASP 6.6.1, with our DFT code for the band gap and the permittivities, and pydefect 0.10.1 for the correction", "known_error": "Hydrogen's levels were 0.09 eV from measured ones on average in eight semiconductors."}, "notes": ["Charges from +1 to −1 were calculated, in a supercell of 72 atoms whose images lie 10.0 Å apart. There, at one mean-value k-point, away from Γ, VASP relaxed 13 defect structures with PBEsol, and then, with r²SCAN, the best at each charge that the defect held. A relaxation stops, often at its first step in the second functional, once it is predicted to gain under 4 meV more in the first or 8 meV in the second, and that gain is counted. One that runs out of steps may have up to 50 meV left. The size correction (after Kumagai and Oba) uses a static permittivity of 19 to 76 by axis.", "Only its likeliest places were calculated, so a lower one may have been missed. Only the nearest neighbours are listed, so longer bonds may be left out.", "In such a compound of W, HSE06's gap may be too wide as well as too narrow, and the levels' depths err with it.", "The remaining notes are on the crystal's structure and ground state.", "The gap in r²SCAN is typically 20 to 30% too narrow, by our tests."], "caution": "Some of these results are doubtful; see the notes after them.", "values": {"host_band_gap_eV": 2.44, "stable_charges": [1, 0], "transition_levels": [{"charges": "+1/0", "above_valence_band_eV": null, "below_conduction_band_eV": null}]}, "structure": {"cell": {"a": 7.471, "b": 7.501, "c": 10.252, "alpha": 70.81, "beta": 71.17, "gamma": 83.31}, "sites": [["W", "2i", 0.2277, 0.2714, 0.0107], ["W", "2i", 0.2681, 0.7734, -0.0002], ["Sb", "2i", 0.0683, 0.1255, 0.671], ["Sb", "2i", 0.1279, 0.5683, 0.6682], ["Sb", "2i", 0.3787, 0.9235, 0.3335], ["Sb", "2i", 0.425, 0.374, 0.3319], ["O", "2i", 0.0246, 0.7439, 0.9432], ["O", "2i", 0.0895, 0.7337, 0.1866], ["O", "2i", 0.1241, 0.8023, 0.434], ["O", "2i", 0.1942, 0.3774, 0.5635], ["O", "2i", 0.2424, 0.0895, 0.1852], ["O", "2i", 0.2504, 0.4747, 0.0599], ["O", "2i", 0.2453, 0.0253, 0.9435], ["O", "2i", 0.2659, 0.4031, 0.813], ["O", "2i", 0.3079, 0.1173, 0.4354], ["O", "2i", 0.3833, 0.69, 0.5626], ["O", "2i", 0.4011, 0.7576, 0.8147], ["O", "2i", 0.4749, 0.7541, 0.0577]], "relaxed_in": "r²SCAN", "starting_structure": "a calculated one from the Materials Cloud three-dimensional crystals database, as copied in the data set Massive Atomic Diversity"}, "ground_state": {"method": "r²SCAN", "program": "our DFT code", "energy_above_hull_meV_per_atom": 0, "magnetic_order": "none"}, "notes_on_the_results": {"notes": ["VASP then ran HSE06 on two of the defect's structures and on the perfect cell, with the atoms held. Those are the states that were stable in r²SCAN or might become so, and the hybrid hasn't tested any other charge. The valence-band top is the perfect cell's highest level, moved by r²SCAN's step from its k-point to the true top, and the gap of 2.4 eV is HSE06's by our DFT code. These values leave out spin–orbit coupling, which narrows the ground state's gap by 0.02 eV.", "A carrier is widely spread in the hybrid. In so small a cell its exchange with itself and the size correction then make its level too deep, so that isn't settled.", "As the Fermi level rises through the gap, the defect's charge goes from +1 to 0. (+1/0) isn't settled, and came out 2.29 eV above the valence-band top and 0.15 eV below the conduction-band bottom. No negative state was found to be stable in the gap.", "Counting from the valence-band top, the study from r²SCAN's energies, in the same gap, has (+1/0) shallow, about 0.011 eV from the conduction-band bottom by a hydrogen-like model.", "At a charge of +1, it has 1 O at 0.98 Å. At a charge of 0, with one unpaired electron and 87% of the atoms' spin on eight W, it has 1 O at 0.99 Å.", "At a charge of 0 a carrier has a wide orbital, which in so small a cell gains up to 0.13 eV too much by exchange with itself, so it may be bound that much less."]}, "run_times": {"this_property": ["Our DFT code, r²SCAN single point (36 atoms, 18 k-points): 23 s on 4 vCPUs (Intel Xeon 6975P-C).", "Our DFT code, HSE06 single point (36 atoms, 18 k-points): 93 s on 32 vCPUs (AMD EPYC).", "Our DFT code, r²SCAN single point with band energies (36 atoms, 45 k-points, bands at 4 k-points): 56 s on 4 vCPUs (Intel Xeon 6975P-C).", "Our DFT code, r²SCAN DFPT Γ-point phonons, permittivity and Born charges with their ground state (36 atoms, 40 k-points, further k-points of its own for the field's response): 6.6 min on 16 vCPUs (AMD EPYC).", "Our DFT code, r²SCAN DFPT Γ-point phonons with their ground state (36 atoms, 140 k-points): 23 min on 16 vCPUs (AMD EPYC).", "pydefect, finite-size charge corrections, 15 runs: 2 to 3 s each on 4 vCPUs, summing to 39 s.", "Its runs, timed or not, include those on the perfect crystal, and the semilocal search for the defect's structures."]}}